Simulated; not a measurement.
{"formula": "C14H12Ag2N2O4", "space_group": "C2/c", "property": "effective masses", "method": {"name": "r²SCAN+rVV10 without spin–orbit coupling or phonons, as the bare bands' conductivity masses, averaged over each edge's carriers at 300 K", "program": "The DFT code and BoltzTraP2 26.3.1"}, "notes": ["A carrier's mass is the harmonic mean over directions.", "The distance to the next band is the least at one k-point, among the states within 0.1 eV of the edge.", "Values are capped at 50 mₑ. A heavier mass is only rough, and the interpolation's noise can make it far too light.", "Coordinates of k are in the reciprocal axes of the conventional cell.", "The remaining notes are on the crystal's structure and ground state.", "r²SCAN+rVV10 puts Cu's and Ag's filled d levels too high, so such a compound's gap is typically 0.6 to 1.1 eV too narrow, and can close."], "caution": "Some of these results are doubtful; see the notes after them.", "values": {"electron_mass_mₑ": 4.3, "electron_masses_by_direction_mₑ": {"at 12° from c": 2.1, "at 12° from the normal to the bc plane": 4.8, "along b": "over 50"}, "electron_mass_within_layers_mₑ": 2.9, "electron_density_of_states_mass_mₑ": 5.5, "effective_density_of_conduction_states_at_300_K_per_cm3": 3.2e+20, "conduction_bottom_at": "zone-boundary point k = (0.5, 0.5, −0.5)", "distance_to_the_next_conduction_band_eV": 0.02, "hole_mass_mₑ": 4.1, "hole_masses_by_direction_mₑ": {"at 14° from the normal to the ab plane": 1.5, "along b": 37, "at 14° from a": 40}, "hole_mass_within_layers_mₑ": 2.8, "hole_density_of_states_mass_mₑ": 9.6, "effective_density_of_valence_states_at_300_K_per_cm3": 7.4e+20, "valence_top_at": "zone-boundary point k = (0.5, 0.5, −0.5)", "distance_to_the_next_valence_band_eV": 0.0}, "structure": {"cell": {"a": 8.989, "b": 21.737, "c": 7.011, "beta": 105.81}, "sites": [["Ag", "8f", 0.1764, 0.2266, 0.3059], ["C", "8f", 0.0291, 0.1621, 0.8544], ["C", "8f", 0.0295, 0.2676, 0.8519], ["C", "8f", 0.06, 0.103, 0.9645], ["C", "8f", 0.0731, 0.4629, 0.8166], ["C", "8f", 0.0739, 0.4259, 0.3169], ["C", "8f", 0.1455, 0.4818, 0.3832], ["C", "8f", 0.1579, 0.367, 0.3852], ["O", "8f", 0.1594, 0.3275, 0.2538], ["O", "8f", 0.2235, 0.3619, 0.5681], ["N", "8f", 0.0581, 0.2148, 0.9549], ["H", "8f", 0.0463, 0.0762, 0.5586], ["H", "8f", 0.0543, 0.3098, 0.9363], ["H", "8f", 0.109, 0.1108, 0.1228], ["H", "8f", 0.1294, 0.4196, 0.867], ["H", "8f", 0.1406, 0.0753, 0.9084], ["H", "8f", 0.2583, 0.481, 0.49]], "relaxed_in": "r²SCAN+rVV10", "starting_structure": "a measured one from the Crystallography Open Database"}, "ground_state": {"method": "r²SCAN+rVV10", "program": "dft", "energy_above_hull_meV_per_atom": 231, "magnetic_order": "none"}, "notes_on_the_results": {"notes": ["Electrons, whose edge lies at the zone-boundary point k = (0.5, 0.5, −0.5): 2.06 mₑ at 12° from c, 4.81 at 12° from the normal to the bc plane and 1500 along b, with a harmonic mean of 4.33. Within the layers the mass runs from 2.06 mₑ at 12° from c to 4.81 at 12° from the normal to the bc plane, with a harmonic mean of 2.89. Their density-of-states mass, with all bands and valleys, is 5.47 mₑ. At the edge's own wavevector, the next band lies 0.28 eV higher. Among the states within 0.1 eV of the edge, that vertical distance falls to about 0.02 eV.", "The remaining notes are on the crystal's structure and ground state.", "Its volume ends 5% smaller than in the measured structure from which it began. The calculation leaves out thermal and zero-point expansion."], "on_the_method": {"known_error": "We have no test on bands as narrow as its electrons' and holes', whose masses depend strongly on the functional, and whose real carriers often hop as small polarons."}}, "run_times": {"this_property": ["r²SCAN+rVV10 single point with band energies, 7 runs (68 atoms, 20 k-points): from 11 s (bands at 2 k-points) to 78 s (bands at 320 k-points) on 16 vCPUs (AMD EPYC), summing to 5.7 min.", "BoltzTraP2, band interpolation and Boltzmann transport (68 atoms, 4 bands, 737 irreducible k-points): 11 s on 4 vCPUs (Intel Xeon).", "Together these used 92 vCPU-minutes."]}}